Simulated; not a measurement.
{"formula": "RbKCoO3", "space_group": "P2_1/m", "property": "altermagnetism and spin splitting", "method": {"name": "r²SCAN+U (U = 2.3 eV on Co)", "program": "dft", "known_error": "Its classing of a given order agreed with a second analysis for all 137 antiferromagnets in our tests, so it is as sure as the calculated order and structure."}, "notes": ["The remaining notes are on the crystal's structure and ground state.", "In our tests on oxides, the gap in r²SCAN with a U missed measured ones by 0.5 eV on average, and was about as often too wide as too narrow.", "r²SCAN+U can choose the wrong magnetic order, or give one to a crystal that really has none."], "values": {"is_altermagnet": false, "largest_spin_moment_within_a_sphere_μB": 2.12}, "structure": {"cell": {"a": 6.035, "b": 5.337, "c": 6.212, "beta": 109.13}, "sites": [["Rb", "2e", 0.1857, 0.25, 0.0046], ["K", "2e", 0.5123, 0.25, 0.6858], ["Co", "2e", 0.9295, 0.25, 0.4219], ["O", "2e", 0.6967, 0.25, 0.1562], ["O", "4f", 0.1393, 0.0004, 0.3978]], "relaxed_in": "r²SCAN+U (U = 2.3 eV on Co)", "starting_structure": "a calculated one from the Alexandria database"}, "ground_state": {"method": "r²SCAN+U", "program": "dft", "energy_above_hull_meV_per_atom": 39, "magnetic_order": "antiferromagnetic"}, "notes_on_the_results": {"notes": ["In the calculated order, spins are opposed in all of the Co–Co pairs at 2.87 Å. The real crystal's pattern can be another.", "It isn't an altermagnet, since an inversion takes one spin's atoms to the other's, which makes the two spins' bands the same at every k-point. None of the orders that were searched is one."]}}